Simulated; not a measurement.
{"formula": "MnPdSb", "space_group": "F-43m", "property": "magnetic ground state among collinear orders", "method": {"name": "r²SCAN", "program": "dft", "known_error": "On metals of V to Ni other than oxides and halides in our tests, it told rightly whether a magnet has a net moment or is an antiferromagnet in 82 of 96, made strong magnets' net moments 14% too large on average, and gave moments to 13 of 22 that have no magnetic order. Its competing phases and elements may have used any of our builds. Put on one zero, their energies agreed within 0.13 meV per atom in nine of ten, but about one magnetic run in fifty ended in another state."}, "notes": ["The moments are spins alone, and a site's is that within a sphere whose radius is about 0.4 of its atom's shortest bond.", "The values with spin–orbit coupling rest on a further run, with no atom moved and the spins started along c. All the others leave it out.", "The polarisation is averaged over about 0.1 eV.", "Moments that are too large can reverse the polarisation's sign, as they do in iron.", "In our tests r²SCAN made most magnetic metals' net moments too large, a few by over half. A weak moment can be several times too large, and even a large one may not be real.", "r²SCAN's large moments on Mn made several metals' volumes over 5% too large in our tests."], "caution": "Some of these results are doubtful; see the notes after them.", "structure": {"cell": {"a": 6.206}, "sites": [["Mn", "4a", 0, 0, 0], ["Pd", "4c", 0.25, 0.25, 0.25], ["Sb", "4b", 0.5, 0.5, 0.5]], "relaxed_in": "r²SCAN", "starting_structure": "a calculated one from the Alexandria database"}, "values": {"magnetic_order": "ferromagnetic", "kind_of_order_is_decided_in_this_method": true, "net_moment_μB_per_formula_unit": 4.21, "magnetisation_T": 0.82, "site_moments_μB": {"Mn": 4.18, "Pd": 0.07, "Sb": -0.09}, "spin_polarisation_at_fermi_level_percent": 37, "with_spin_orbit": {"sizes_of_spin_moments_μB": {"Mn": 4.18}, "net_spin_moment_μB_per_formula_unit": 4.21}, "without_it_on_the_same_k_points": {"sizes_of_spin_moments_μB": {"Mn": 4.18}, "net_spin_moment_μB_per_formula_unit": 4.2}, "list_of_orders": [{"order": "parallel spins", "energy_meV_per_magnetic_atom": 0}, {"order": "spins opposed in 1/4 of the Mn–Mn pairs at 4.39 Å and half at 6.20 Å", "energy_meV_per_magnetic_atom": 69}, {"order": "spins opposed in 2/3 of the Mn–Mn pairs at 4.39 Å and none at 6.20 Å", "energy_meV_per_magnetic_atom": 112}, {"order": "spins opposed in 2/3 of the Mn–Mn pairs at 4.39 Å and 1/3 at 6.20 Å", "energy_meV_per_magnetic_atom": 137}]}, "measured": ["The measured net moment is 3.95 μB per formula unit (quoted by Shahjahan et al., Journal of Bangladesh Academy of Sciences, 2021).", "A measured moment includes the orbital part, which a calculation without spin–orbit coupling leaves out.", "Measured: ordered moment 3.95 μB (for Mn, XMCD sum rules).", "Measured: ordered moment 3.95 μB (half-Heusler, for Mn, spin moment only, XMCD sum rules).", "Measured: saturation moment per atom 1.32 μB (C1b)."], "ground_state": {"method": "r²SCAN", "program": "dft", "energy_above_hull_meV_per_atom": 0}, "notes_on_the_results": {"notes": ["By their coarse meshes of k-points, the list's energies can be several meV off.", "Learned potentials relaxed some other structures of this formula and put them higher, and DFT didn't calculate them, so one may still be lower.", "This is the lowest state found from five collinear starts. The list's distances and energies, per Mn, are from rougher runs with fewer k-points, on the structure relaxed from parallel spins. With the two compared states relaxed and with the full k-points, the best other state of short period (spins opposed in 2/3 of the pairs at 4.39 Å and none at 6.20 Å) lies 110 meV per Mn higher. An order that turns over less often, as with two layers up and two down, or unevenly, as with one spin in four, lies closer to parallel spins, at +69 meV per Mn in the rougher runs, but isn't counted as the best other state. The list leaves out further states, from +167 up."]}}